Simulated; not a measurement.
{"formula": "La8P3Se4S", "space_group": "R-3m", "property": "optical response and colour of a metal", "method": {"name": "r²SCAN+rVV10", "program": "dft", "known_error": "In our tests on 21 metals, its reflectance near 633 nm missed the measured one by 4 percentage points in the median, but by 19 to 28 in copper, TiN and AuAl₂, and in an earlier test by 38 in VN."}, "notes": ["The spectrum is that of independent particles, without local fields or spin–orbit coupling. The free electrons' damping isn't calculated, but taken as 0.1 eV. The transitions between bands are smeared by 0.1 eV, and their lifetimes, which would smooth peaks and dips, are left out.", "A reflectance is a flat surface's at normal incidence, and the colour is that of its mirror reflection in daylight. They and ε are means over polarisations. The film is free-standing and has that mean ε, and the sunlight is AM1.5G. The sphere is far smaller than the wavelength, and a value for a range is a mean over photon energy. The dip is the lowest clear local minimum from 390 to 750 nm, and its place is only rough.", "r²SCAN+rVV10 misplaces the f levels of La, so the transitions from or to them are unreliable.", "The lowest plasmon is taken as the first energy at which ε₁ rises through zero with an ε₂ under 2, or under 5 if that zero is sharp. The strongest peak of energy loss can lie far higher."], "structure": {"cell": {"a": 8.504, "c": 21.128}, "sites": [["La", "6c", 0, 0, 0.2446], ["La", "18h", 0.1654, 0.8346, 0.0887], ["P", "9d", 0.5, 0, 0.5], ["Se", "3a", 0, 0, 0], ["Se", "9e", 0.5, 0, 0], ["S", "3b", 0, 0, 0.5]], "relaxed_in": "r²SCAN+rVV10", "starting_structure": "a calculated one from the Alexandria database"}, "values": {"unscreened_plasma_energy_of_free_electrons_eV": 3.67, "least_unscreened_plasma_energy_over_polarisations_eV": 3.35, "polarisation_of_plasmon_and_onset": "across c", "lowest_plasmon_eV": 1.7, "interband_onset_eV": null, "width_of_clear_window_above_plasmon_eV": 0.23, "reflectance_percent": {"450 nm": 25, "550 nm": 16, "633 nm": 8, "650 nm": 7}, "permittivity_at_633_nm": {"ε1": 2.5, "ε2": 1.3}, "dip_in_reflectance": {"wavelength_nm": 680, "reflectance_percent": 5}, "interband_ε2": {"0.5 eV": 23, "0.75 eV": 10, "1 eV": 3.1, "1.25 eV": 1.5, "1.5 eV": 0.97, "2 eV": 1.1, "3 eV": 4.5, "5 eV": 6.8}, "colour_CIELAB": {"L*": 46, "a*": -10, "b*": -17, "C*": 20}, "sunlight_absorbed_by_an_opaque_piece_percent": 54, "daylight_through_a_10_nm_film_percent": 79, "width_of_hyperbolic_range_eV": 0.0, "absorption_of_a_small_sphere_in_water_um2_per_um3": {"400 to 700 nm": 9.8, "700 to 1350 nm": 28}, "mean_interband_ε2_from_800_to_2500_nm": 6.8}, "ground_state": {"method": "r²SCAN+rVV10", "program": "dft", "energy_above_hull_meV_per_atom": 0, "magnetic_order": "none"}, "notes_on_the_results": {"notes": ["The free electrons' plasma energy is 3.67 eV (3.8 across c and 3.4 along c). The plasmon is given for light polarised across c, where the crystal conducts best. With the transitions between bands, the lowest plasmon lies at 1.70 eV, where that polarisation's ε₁ rises through zero and ε₂, with the free electrons' part, is 0.93. By axis, the lowest plasmons are: 1.70 eV across c and 1.69 eV along c.", "Up to 8 eV, the mean ε₂ of the transitions between bands has local peaks of 5.0 at 2.8 eV, 8.6 at 4.7 eV, 8.9 at 5.6 eV and 8.3 at 7.0 eV. For light polarised across c, the ε₂ of the transitions between bands is already over 1 at 0.3 eV, the lowest energy that is looked at, so no onset is given. But it falls under 1 higher up. Counting only energies below 5 eV, it stays there longest from 1.18 eV, and that stretch ends at 1.93 eV. It stays under 1 from the plasmon up to 1.93 eV, which is a clear window of 0.23 eV.", "Between 0.5 and 5 eV, a small sphere of it in water absorbs with its most prominent peak at 1.46 eV, where its cross-section for each volume is 118 μm² per μm³ and ε is −3.5 + 1.1i for the polarisation that absorbs most. The sphere's plasmon needs ε₁ near −3.5 and a small ε₂.", "From 6.88 eV to 7.06 eV, ε₁ is negative for one polarisation and positive for another. But to count as hyperbolic it has to be larger in size than ε₂ in both, and no such range is 0.05 eV wide. Within that stretch it comes nearest at 6.99 eV, where ε is −0.74 + 8.3i across c and 0.82 + 8.5i along c."]}, "run_times": {"this_property": ["r²SCAN+rVV10 single point with independent-particle optics (16 atoms, 5×5×5 k-mesh, 303 bands, k·p interpolation between the k-points): 2.1 min on 16 vCPUs (Intel Xeon)."]}}